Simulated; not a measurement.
{"formula": "TmZn", "space_group": "Pm-3m", "property": "the elastic constants, and the bulk, shear and Young's moduli", "method": {"name": "small strains, starting from the crystal as relaxed in vdW-DF3-opt2", "program": "VASP 6.6.1", "run_in": "vdW-DF3-opt2", "as_run": ["VASP strained the relaxed crystal, in vdW-DF3-opt2."], "in_general": "The cell is strained slightly along each independent direction, its atoms are relaxed, and the elastic constants are read from the stresses, in the ground state's own method and magnetic order. The moduli are Hill's means for a dense polycrystal at 0 K. They say how a perfect crystal gives at first, and nothing of when it yields or breaks. Our DFT code, VASP or ABINIT gives the forces and stresses, and our own scripts fit the constants to them. Outside our DFT code they also relax the atoms, and they correct VASP's stress for its cutoff.", "caveats": ["Our PAW files hold the 4f electrons of Tm in the core, as those of a trivalent ion, so its 4f moments and levels are left out unless a method treats that shell by name."]}, "notes": ["VASP strained the relaxed crystal, in vdW-DF3-opt2."], "values": {"bulk_modulus_in_GPa": 70, "shear_modulus_in_GPa": 35, "Young's_modulus_in_GPa": 90}, "structure": {"cell": {"a": 3.48}, "sites": [["Tm", "1a", 0, 0, 0], ["Zn", "1b", 0.5, 0.5, 0.5]], "relaxed_in": "vdW-DF3-opt2", "starting_structure": "a measured one from the Crystallography Open Database"}, "notes_on_the_results": {"notes": ["Elastic constants in GPa (atoms relaxed under strains of about 2%): C₁₁ = 98.5, C₁₂ = 55.9, C₄₄ = 48.3.", "A polycrystal, by Hill's mean: bulk modulus 70.1 GPa, shear modulus 34.8 GPa, Young's modulus 89.5 GPa, Poisson's ratio 0.29."]}, "run_times": {"this_calculation": ["The learned potential PET-OMat, finite-difference Hessian to precondition DFT's relaxation, 2 runs (2 atoms): 1 s each on 4 vCPUs (Intel Xeon).", "VASP, vdW-DF3-opt2 relaxation in a fixed cell for the elastic constants, 2 runs (2 atoms, 23×23×23 k-mesh, 1 step): 1.8 min each on 16 vCPUs (AMD EPYC).", "Together these used 56 vCPU-minutes."]}}